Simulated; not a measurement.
{"formula": "C18H18CoN4O6", "space_group": "P-1", "property": "relaxed structure and formation energy", "method": {"name": "r²SCAN+rVV10", "program": "dft", "known_error": "On molecular and organic crystals with hydrogen in our tests, none with a Hubbard U, it put 14 formation energies 0.1 eV per atom below their measured enthalpies, and made volumes 5% too small, on average. Its competing phases and elements may have used one too. Put on one zero, their energies agreed within 0.13 meV per atom in nine of ten, but about one magnetic run in fifty ended in another state."}, "notes": ["The hull is built from a list of measured and predicted phases of these elements, in the same method. Most of those were relaxed by a learned potential and then loosely by DFT, which in a few left the potential's cell as it was.", "In our tests the cohesive energies of 22 transition metals missed by 0.4 eV per atom on average, and a compound carries its elements' errors in proportion.", "The formation energy leaves out zero-point energy, which matters with so much hydrogen, and in our tests those of compounds rich in N–H bonds lay 0.06 to 0.19 eV per atom below their measured enthalpies.", "An organic compound can lie far above the hull and still keep, since its bonds change only over high barriers.", "The groups are judged by their atoms' distances, and leave out bonds to metals.", "A label such as N1 counts that element's sites, in the structure's order.", "The formation energy is relative to N₂ molecules, H₂ molecules, ferromagnetic fcc Co (lower in r²SCAN+rVV10 than its usual form), graphite and O₂ molecules.", "Our list of phases has no other structure of this formula, so none was compared.", "Without a U, the gap in r²SCAN+rVV10 of a compound with moments on an open d shell can be several times too narrow.", "r²SCAN+rVV10 can choose the wrong magnetic order, or give one to a crystal that really has none."], "caution": "Some of these results are doubtful; see the notes after them.", "structure": {"cell": {"a": 6.924, "b": 8.491, "c": 8.762, "alpha": 100.28, "beta": 114.08, "gamma": 102.63}, "sites": [["N", "2i", 0.1316, 0.9855, 0.2565], ["N", "2i", 0.2677, 0.0646, 0.5462], ["H", "2i", 0.073, 0.6468, 0.0837], ["H", "2i", 0.1727, 0.4465, 0.2542], ["H", "2i", 0.1775, 0.2336, 0.3963], ["H", "2i", 0.2839, 0.9818, 0.9103], ["H", "2i", 0.3189, 0.1364, 0.6712], ["H", "2i", 0.3195, 0.8428, 1.0048], ["H", "2i", 0.3297, 0.5375, 0.5772], ["H", "2i", 0.3889, 0.8287, 0.7381], ["H", "2i", 0.405, 0.5452, 0.1263], ["Co", "1a", 0, 0, 0], ["C", "2i", 0.1399, 0.6853, 0.2249], ["C", "2i", 0.1712, 0.8492, 0.3156], ["C", "2i", 0.1908, 0.1096, 0.3979], ["C", "2i", 0.1959, 0.5747, 0.3218], ["C", "2i", 0.2579, 0.8981, 0.4992], ["C", "2i", 0.2842, 0.6261, 0.5049], ["C", "2i", 0.3176, 0.7888, 0.597], ["C", "2i", 0.3515, 0.2809, 1.0027], ["C", "2i", 0.4417, 0.4658, 0.0373], ["O", "2i", 0.2035, 0.8824, 0.9305], ["O", "2i", 0.233, 0.2349, 0.0743], ["O", "2i", 0.3966, 0.1801, 0.9057]], "relaxed_in": "r²SCAN+rVV10", "before_relaxation": {"source": "a measured one from the Crystallography Open Database", "space_group": "P-1", "cell": {"a": 7.067, "b": 8.515, "c": 8.793, "alpha": 99.36, "beta": 113.32, "gamma": 102.79}, "sites": [["N", "2i", 0.1309, 0.9838, 0.2561], ["N", "2i", 0.2701, 0.0607, 0.5466], ["H", "2i", 0.0786, 0.6505, 0.1068], ["H", "2i", 0.1712, 0.4648, 0.2697], ["H", "2i", 0.1862, 0.2132, 0.3974], ["H", "2i", 0.275, 0.9744, 0.8997], ["H", "2i", 0.3158, 0.123, 0.6493], ["H", "2i", 0.3171, 0.8525, 0.9961], ["H", "2i", 0.3256, 0.5485, 0.5706], ["H", "2i", 0.3717, 0.817, 0.7158], ["H", "2i", 0.4138, 0.535, 0.1111], ["Co", "1a", 0, 0, 0], ["C", "2i", 0.1366, 0.6839, 0.2264], ["C", "2i", 0.1715, 0.8471, 0.3175], ["C", "2i", 0.1941, 0.1059, 0.3993], ["C", "2i", 0.1938, 0.5747, 0.3255], ["C", "2i", 0.2606, 0.8943, 0.5008], ["C", "2i", 0.2858, 0.6247, 0.5094], ["C", "2i", 0.3158, 0.7843, 0.5963], ["C", "2i", 0.3447, 0.2789, 0.997], ["C", "2i", 0.4404, 0.465, 0.0344], ["O", "2i", 0.2017, 0.882, 0.9318], ["O", "2i", 0.2262, 0.2328, 0.0668], ["O", "2i", 0.3931, 0.1811, 0.9022]]}}, "values": {"formation_energy_eV_per_atom": -0.334, "energy_above_hull_meV_per_atom": 161, "cohesive_energy_eV_per_atom": 5.06, "band_gap_eV": 1.35, "gap_is_direct": true, "least_direct_gap_eV": 1.35, "density_g_per_cm3": 1.69, "volume_Å3_per_atom": 9.31, "magnetic_order": "ferromagnetic", "kind_of_order_is_decided_in_this_method": false, "net_moment_μB_per_formula_unit": 3.0, "covalent_groups_of_non_metals_per_formula_unit": {"C7H6N2": 2, "H2O": 2, "C4H2O4": 1}, "dimensions_of_bonding": 1, "is_polar": false, "nearest_neighbours_Å": {"H–O": 0.97, "N–H": 1.02, "H–C": 1.08, "C–O": 1.26, "N–C": 1.32, "Co–O": 2.07}, "neighbours": {"N1": "2 C at 1.32 and 1.39 Å (106° apart) and 1 Co at 2.09 Å", "N2": "1 H at 1.02 Å and 2 C at 1.35 and 1.38 Å (C–N–C 107°)", "H1, H2, H3, H7, H8 and H9": "1 C at 1.08 Å", "H4": "1 O at 0.99 Å, facing 1 O at 1.71 Å (O–H···O 165°)", "H5": "1 N at 1.02 Å, facing 1 O at 1.84 Å (N–H···O 157°)", "H6": "1 O at 0.97 Å, facing 1 O at 1.87 Å (O–H···O 153°)", "Co": "4 O (2 at 2.07 and 2 at 2.11 Å) and 2 N at 2.09 Å [CoO₄N₂ octahedron, angles 85 to 95°]", "C1, C4, C6, C7 and C9": "1 H at 1.08 Å and 2 C at 1.33 to 1.48 Å (C–C–C 117 to 123°)", "C2 and C5": "1 N at 1.38 to 1.39 Å and 2 C at 1.39 to 1.41 Å", "C3": "1 H at 1.08 Å and 2 N at 1.32 and 1.35 Å (N–C–N 113°)", "C8": "2 O at 1.26 and 1.27 Å (125° apart) and 1 C at 1.48 Å", "O1": "2 H at 0.97 and 0.99 Å (105° apart) and 1 Co at 2.11 Å", "O2": "1 C at 1.26 Å and 1 Co at 2.07 Å (C–O–Co 127°)", "O3": "1 C at 1.27 Å"}, "lowest_mixture_of_other_formulas": [{"formula": "(NH4)2CO3·H2O", "space_group": "Pnma", "share_of_atoms": 0.362, "formation_energy_eV_per_atom": -0.855, "structure_is_from": "OQMD"}, {"formula": "C", "share_of_atoms": 0.351}, {"formula": "NH3·H2O", "space_group": "Pbca", "share_of_atoms": 0.149, "formation_energy_eV_per_atom": -0.675}, {"formula": "NH4CH2O2N", "space_group": "Ibam", "share_of_atoms": 0.117, "formation_energy_eV_per_atom": -0.731, "structure_is_from": "the Materials Project"}, {"formula": "Co", "share_of_atoms": 0.021}], "energy_above_that_mixture_meV_per_atom": 161}, "measured": ["Measured at 150 K: a = 7.067 Å, b = 8.515 Å, c = 8.793 Å, α = 99.36°, β = 113.32° and γ = 102.79° (Acta Crystallographica E, 2003; COD 2202701). The relaxed volume is 3.8% smaller. In the measured cell, the relaxed fractional coordinates put every atom but H within 0.07 Å of its measured place, and every H within 0.20 Å. A measured place of H is often rough, above all where it was found with X-rays, which hardly see H and put it too near the atom that it is bonded to.", "Measured: volume 9.68 Å³/atom (150 K, diffraction)."], "notes_on_the_results": {"notes": ["DFT reaches this structure both by itself and after a learned potential has taken the relaxation's first steps. No distortion of lower symmetry was looked for, except any that an order of spins or orbitals brings, so the crystal may be unstable against one.", "Another state ties with parallel spins, which are shown by convention.", "The lowest orders that were compared lie within 1 meV per magnetic atom of each other, so in this method the crystal would order only below about 10 K, if at all, unless other pairs of spins couple more strongly.", "The strongest bonds, judged by their lengths, form chains, and the shortest contact between those is H–O at 1.84 Å. Between atoms other than H it is O–O at 2.77 Å.", "The magnetic order is undecided, since the lowest states are too close to rank with confidence.", "The band gap is direct, at the zone-boundary point k = (0.5, −0.5, 0). Both edges of the gap belong to the minority spin. The valence bands are as high at the zone-boundary point k = (0, 0.5, −0.5), to within 0.01 eV. Here k is in the reciprocal axes of the conventional cell."]}, "run_times": {"relaxation_and_ground_state": ["The learned potential PET-OMat, first guess at the structure, which DFT may not use (47 atoms): 19 s on 4 vCPUs (Intel Xeon).", "r²SCAN+rVV10 single point, 15 runs: from 9 s (47 atoms, 24 k-points, light settings) to 31 s (94 atoms, 18 k-points, spin-polarised, light settings) on 16 vCPUs (AMD EPYC), summing to 5.0 min.", "r²SCAN+rVV10 relaxation, 6 runs (spin-polarised): from 25 s (47 atoms, 24 k-points, 2 steps) to 92 s (94 atoms, 48 k-points, 2 steps) on 16 vCPUs (AMD EPYC), summing to 6.0 min.", "r²SCAN+rVV10 single point with band energies, 3 runs (47 atoms, 96 k-points, spin-polarised): from 56 s (bands at 15 k-points) to 89 s (bands at 106 k-points) on 16 vCPUs (AMD EPYC), summing to 3.5 min.", "Together these used 3.9 vCPU-hours."]}}